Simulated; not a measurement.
{"film": "amorphous Ga–Zn oxide (Ga:Zn = 1:2)", "defect": "one added H", "method": "Plane-wave PAW DFT in VASP 6.6.1, with the potentials In_d, Ga_d_GW, Zn, O and H, at 450 eV, in a periodic amorphous cell of about 72 metal atoms, made self-consistent at the one k-point (¼, ¼, ¼). Each run begins with a rough one in PBEsol, which in a charged cell gives a BRMIX warning, as it starts from neutral atoms. Every run is a single point at a structure that r²SCAN relaxed in our DFT code, in a cell that a learned potential had quenched. A defect's structure is a minimum from a search about one site. It needn't be the lowest there, nor its charge the stable one. The cell has one defect for about 100 O, and a uniform background cancels any charge. Its O are matched to the perfect film's by the least movement, which also names any vacant site, and a distance from the defect is from the nearest of that site and its H. The O K edge is the absorption of X-rays by one O's 1s electron, in the dipole approximation, as the mean of three polarisations. The cell is made self-consistent, without spin, with a whole 1s electron or half of one taken from that O and from the cell, in the meta-GGA r²SCAN or LAK. With that density held, the empty levels are found at four special k-points. A line's energy is its level, plus the cost in total energy of the whole hole in the same functional, plus one constant for each method, which puts crystalline ZnO's highest peak at 537.6 eV, the median of seven published spectra, which span 1.1 eV. Lines are Gaussians, 1 eV wide at half height, and there are no vibrations or excitations of a second electron. Everything is for 528 to 548 eV. The edge is where the cross-section first reaches 0.25 Mb, the mean energy is weighted by it, and a peak is a maximum that stands out by 3% of the highest. An initial-state shift is the depth of r²SCAN's 1s level with no hole, less the mean in the perfect cell. For that, the levels of the half of the atoms that lie furthest from the defect are aligned with the perfect cell's. The O is the hydroxyl's, or at a vacancy the one within 4 Å whose level the vacancy changes most, up or down. It's compared with the O at the same site of the perfect film. A film's spectrum would be the mean over all its O. The initial-state shifts aren't corrected for the charged defect's periodic images or background. In, Ga and Zn count as bonded to O within 2.65, 2.35 and 2.5 Å, and to H within 2.45, 2.2 and 2.25, and H to O within 1.3.", "film's_making": "The film is modelled by 7 cubic, periodic and stoichiometric cells of 156 atoms, with no surface and no hydrogen of their own. A learned potential cooled each from a melt, at 30 K/ps from 1,900 to 700 K, at no pressure. Most compositions were cooled more slowly, but those like this one then tend to crystallise. 1 more of this film's cells was dropped for beginning to crystallise. r²SCAN relaxed the cells to zero pressure, though a cube keeps a shear stress of about 1 GPa, and aged them: it put a vacancy (neutral, and +2) or a proton at each O, or a hydride beside each metal atom, relaxed, undid that and relaxed again, and kept any form that was over 0.04 eV lower with no O–O or metal–metal bond. A wider search can still find lower ones. A sputtered or ALD film isn't made so, and its structure may differ.", "known_errors": "At three sites in r²SCAN with a whole hole, a 3×3×3 mesh in place of the four k-points changed the cross-section by 1% on average, and moved the edge and peaks by at most 0.1 eV, though a faint peak can come or go. No larger cell was tried, and no second code has repeated a spectrum.", "lab_check": "Six measured peaks of crystalline β-Ga₂O₃, In₂O₃ and Mg(OH)₂ were compared with our nearest ones. On the scale that we had fixed beforehand, from the highest peaks of ZnO and MgO, r²SCAN's with a whole hole were 1.0 eV off on average, or 30% of the peaks' spacing, which misses our bar of 15%. That matched different peaks of MgO, so after seeing the spectra we set the scale here on ZnO alone. On it the miss is 0.5 eV (15%) with a whole hole in either functional, which is no fresh test. Half a hole does as well on the oxides, but gives no separate first peak in the hydroxide. The heights weren't checked, and we found no measured spectrum of a film like these or of a defect.", "series": "O K edges: added H atoms in amorphous Ga–Zn oxide (Ga:Zn = 1:2)", "cell": {"name": "cell 4, site 75", "atoms_with_no_defect": "Ga24 Zn48 O84", "side_Å": 12.56, "film's_density_g/cm³": 5.14}, "charge": "+1", "hydrogen_is": "a hydroxyl", "atoms_within_4_Å_of_the_defect_or_described_below,_by_their_numbers_in_this_cell,_xyz_in_Å": "H 156: 0.00 0.00 0.00; O 124: -0.47 -0.53 -0.68; O 153: 0.84 0.86 1.46; Ga 18: -0.77 -2.33 -0.10; Zn 35: -0.99 0.61 -2.26; Zn 42: -0.81 0.80 2.58; Ga 23: 2.31 -0.11 1.92; O 140: 2.94 -0.88 0.34; O 79: -1.99 2.16 -1.26; O 130: -2.63 0.75 1.81; O 90: 0.87 -3.15 0.34; Zn 43: 1.58 2.66 1.19; O 148: 0.39 2.02 -2.69; O 87: -1.88 -2.51 1.30; Zn 63: -0.33 3.20 -1.12; Ga 6: 2.38 -2.47 -0.43; Zn 27: -3.15 1.45 0.13; Zn 67: 2.22 1.67 -2.15; O 75: 1.72 -2.45 -2.23; O 123: -1.40 -3.04 -1.69; Zn 46: -3.00 -1.14 1.97; O 98: 2.61 2.72 -0.55; O 134: 0.03 3.75 0.69; O 91: 1.92 -1.47 3.14", "about_this_form": ["The perfect film here is a lower form of the cell, to which the search for this defect led.", "The film doesn't go back once this defect is undone, so its changes include a lasting rearrangement."], "O": "atom 124", "is": "a hydroxyl's O", "neighbours_(and_how_many_O_each_metal_has)": "Ga at 1.91 Å (4 O), Zn at 2.02 Å (4 O); H at 0.984 Å", "from_the_defect_Å": 0.98, "in_the_perfect_film": "Ga at 1.87 Å (4 O), Zn at 1.89 Å (4 O), Zn at 2.02 Å (4 O)", "moved_from_there_Å": 0.66, "initial-state_shift_in_r²SCAN_eV": 0.67, "of_which_the_change_from_the_perfect_film_eV": 0.91, "absorption_in_the_perfect_film": {"cross-section_in_Mb_at_every_0.5_eV_from_528_eV": {"r²SCAN, whole hole": "0.00 0.00 0.00 0.00 0.00 0.01 0.04 0.11 0.27 0.50 0.76 1.02 1.25 1.23 0.94 0.76 0.71 0.72 0.72 0.62 0.53 0.47 0.44 0.51 0.58 0.53 0.45 0.42 0.39 0.40 0.45 0.48 0.48 0.45 0.41 0.35 0.29 0.28 0.30 0.33 0.35", "r²SCAN, half a hole": "0.00 0.00 0.00 0.00 0.00 0.02 0.07 0.16 0.27 0.39 0.53 0.80 1.15 1.26 1.13 1.01 0.94 0.99 0.95 0.82 0.67 0.55 0.58 0.68 0.70 0.64 0.59 0.50 0.49 0.54 0.56 0.57 0.55 0.53 0.47 0.37 0.34 0.35 0.36 0.38 0.37", "LAK, whole hole": "0.00 0.00 0.00 0.00 0.00 0.01 0.05 0.14 0.31 0.56 0.82 1.08 1.28 1.15 0.84 0.69 0.67 0.70 0.71 0.61 0.52 0.46 0.44 0.50 0.55 0.50 0.42 0.40 0.37 0.38 0.42 0.45 0.47 0.44 0.40 0.34 0.29 0.27 0.30 0.33 0.34"}, "peaks_in_eV_(and_Mb)": {"r²SCAN, whole hole": "534.2 (1.29), 540.0 (0.58), 543.8 (0.49)", "r²SCAN, half a hole": "534.4 (1.27), 536.6 (1.00), 539.8 (0.71), 543.4 (0.57)", "LAK, whole hole": "534.1 (1.29), 536.8 (0.71), 539.9 (0.55), 543.9 (0.47)"}, "edge_eV": {"r²SCAN, whole hole": 531.94, "r²SCAN, half a hole": 531.91, "LAK, whole hole": 531.84}, "mean_energy_eV": {"r²SCAN, whole hole": 538.4, "r²SCAN, half a hole": 538.69, "LAK, whole hole": 538.3}}, "absorption_with_the_defect": {"cross-section_in_Mb_at_every_0.5_eV_from_528_eV": {"r²SCAN, whole hole": "0.00 0.00 0.00 0.00 0.00 0.00 0.00 0.00 0.00 0.01 0.05 0.15 0.33 0.57 0.80 1.02 1.15 1.08 1.00 1.04 1.27 1.58 1.49 1.08 0.71 0.49 0.44 0.44 0.39 0.35 0.34 0.35 0.36 0.39 0.39 0.40 0.41 0.41 0.37 0.33 0.31", "r²SCAN, half a hole": "0.00 0.00 0.00 0.00 0.00 0.00 0.00 0.00 0.01 0.03 0.08 0.15 0.26 0.37 0.49 0.70 0.91 0.91 0.82 0.85 0.98 1.13 1.31 1.49 1.49 1.19 0.94 0.81 0.69 0.58 0.50 0.48 0.49 0.49 0.48 0.49 0.49 0.47 0.42 0.39 0.39", "LAK, whole hole": "0.00 0.00 0.00 0.00 0.00 0.00 0.00 0.00 0.00 0.01 0.05 0.15 0.32 0.58 0.83 1.07 1.18 1.09 1.01 1.03 1.22 1.52 1.45 1.04 0.71 0.48 0.42 0.43 0.39 0.35 0.34 0.34 0.36 0.38 0.39 0.39 0.40 0.39 0.37 0.33 0.30"}, "peaks_in_eV_(and_Mb)": {"r²SCAN, whole hole": "536.0 (1.15), 538.6 (1.61), 546.2 (0.41)", "r²SCAN, half a hole": "536.2 (0.94), 539.7 (1.53)", "LAK, whole hole": "536.0 (1.18), 538.7 (1.56), 546.2 (0.40)"}, "edge_eV": {"r²SCAN, whole hole": 533.79, "r²SCAN, half a hole": 533.97, "LAK, whole hole": 533.82}, "mean_energy_eV": {"r²SCAN, whole hole": 539.38, "r²SCAN, half a hole": 540.17, "LAK, whole hole": 539.34}}, "change_from_the_perfect_film_eV": {"edge": {"r²SCAN, whole hole": 1.85, "r²SCAN, half a hole": 2.06, "LAK, whole hole": 1.97}, "mean energy": {"r²SCAN, whole hole": 0.99, "r²SCAN, half a hole": 1.47, "LAK, whole hole": 1.04}}, "run_times": ["r²SCAN ground state, with core levels and field gradients, in VASP, 2 runs (156 to 157 atoms): 558 to 600 s each on 16 vCPUs (AMD EPYC).", "r²SCAN single point with a core hole, and its absorption at that density, in VASP, 2 runs (156 to 157 atoms): 1,146 to 1,709 s each on 16 vCPUs (AMD EPYC, Intel Xeon).", "r²SCAN single point with half a core hole, and its absorption at that density, in VASP, 2 runs (156 to 157 atoms): 1,437 to 2,216 s each on 16 vCPUs (Intel Xeon).", "LAK single point with a core hole, and its absorption at that density, in VASP, 2 runs (156 to 157 atoms): 1,504 to 3,099 s each on 16 vCPUs (AMD EPYC, Intel Xeon).", "LAK ground state, with core levels and field gradients, in VASP, 2 runs (156 to 157 atoms): 432 to 781 s each on 16 vCPUs (AMD EPYC, Intel Xeon)."]}